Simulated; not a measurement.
{"formula": "Sn2OF2", "space_group": "P4_2/nmc", "property": "elastic stiffness", "method": {"name": "r²SCAN, from the stresses under small strains with the atoms relaxed, at 0 K", "program": "dft", "known_error": "In our tests of r²SCAN on semiconductors and insulators without moments, the bulk modulus was typically 6% from the measured one (167 crystals), and the shear modulus 4%, mostly too high (57)."}, "notes": ["The values leave out spin–orbit coupling.", "The remaining notes are on the crystal's structure and ground state.", "The gap in r²SCAN is typically 20 to 30% too narrow, by our tests."], "caution": "Some of these results are doubtful; see the notes after them.", "structure": {"origin_choice": 2, "cell": {"a": 7.864, "c": 5.582}, "sites": [["Sn", "8g", 0.25, 0.0216, 0.0553], ["O", "4d", 0.25, 0.25, 0.3579], ["F", "8f", 0.5527, 0.4473, 0.25]], "relaxed_in": "r²SCAN", "starting_structure": "a calculated one from the Open Quantum Materials Database"}, "values": {"bulk_modulus_GPa": null, "shear_modulus_GPa": null, "young_modulus_GPa": null, "poisson_ratio": null, "elastically_stable": null, "elastic_constants_GPa": null, "density_g_per_cm3": 5.61}, "measured": ["Measured on Sn2OF2 (C2/m): density 5.11 g/cm³ (single crystal, measured density)."], "ground_state": {"method": "r²SCAN", "program": "dft", "energy_above_hull_meV_per_atom": 86, "magnetic_order": "none"}, "notes_on_the_results": {"notes": ["A strain of about 1% moves atoms by up to 0.32 Å, and that cell ends about 10 meV per atom below the relaxed crystal. So the crystal is unstable, or only a small barrier keeps it from a lower structure, and there are no reliable elastic constants. Atoms of the site O move furthest, one of them roughly along [101], under the strain ε₂ = +1%, ε₅ = −1.5% (x along a and y in the plane of a and b).", "A linear fit to the stresses all the same gives, in GPa, C₁₁ = 44.6, C₁₂ = 19.4, C₁₃ = 19.2, C₃₃ = 67.9, C₄₄ = 7.2, C₆₆ = 23.8 (atoms relaxed under strains of about 1%, x along a and y in the plane of a and b). Hill's mean of those gives a bulk modulus of 29.8 GPa and a shear modulus of 12.7 GPa. These numbers may be far off, and don't count as results.", "That fit includes the lower structure's stress, so its numbers aren't this crystal's.", "The remaining notes are on the crystal's structure and ground state.", "Another structure of this formula, a measured one (COD 2106752) in space group C2/m, lies 78 meV per atom below the crystal."]}, "run_times": {"this_property": ["r²SCAN relaxation in a fixed cell for the elastic constants, 4 runs (20 atoms, 54 k-points): from 17 s (5 steps) to 35 s (13 steps) on 16 vCPUs (AMD EPYC), summing to 1.7 min."]}}